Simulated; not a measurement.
{"formula": "NaCd2AlS4", "space_group": "I-42m", "property": "refractive index and optical absorption", "method": {"name": "r²SCAN by independent particles, moved to HSE06's gap, without excitons, local fields, phonons or spin–orbit coupling", "program": "dft", "known_error": "In our tests on 54 crystals with direct gaps over 1.2 eV, it missed the refractive index measured below the gap by 3% on average, while Abbe numbers were about a quarter too high, and absorption near the edge was often only half the measured."}, "notes": ["The onsets share the error of HSE06's gap. In our tests on 150 semiconductors to which it gave 1 to 4 eV, HSE06 missed the measured gap by 0.3 eV on average, and was up to about 1 eV too narrow in ionic ones.", "The remaining notes are on the crystal's structure and ground state.", "The gap in r²SCAN is typically 20 to 30% too narrow, by our tests."], "values": {"refractive_index_at_long_wavelengths": 2.13, "electronic_permittivity": 4.53, "refractive_index_at_589_nm": 2.22, "refractive_index_at_589_nm_by_polarisation": {"across c": 2.23, "along c": 2.2}, "birefringence_at_long_wavelengths": 0.027, "birefringence_at_589_nm": 0.024, "abbe_number": 16, "onset_of_direct_absorption_at_1_per_μm_eV": 3.23, "onset_above_band_gap_eV": 0.16, "onset_of_direct_absorption_at_10_per_μm_eV": 4.17, "direct_absorption_at_589_nm_per_μm": 0, "efficiency_of_an_ideal_solar_cell_0.5_μm_thick_by_direct_absorption_percent": 2.7}, "structure": {"cell": {"a": 6.074, "c": 10.417}, "sites": [["Na", "2a", 0, 0, 0], ["Cd", "4d", 0, 0.5, 0.25], ["Al", "2b", 0, 0, 0.5], ["S", "8i", 0.2185, 0.2185, 0.3803]], "relaxed_in": "r²SCAN", "starting_structure": "a calculated one from the Alexandria database"}, "ground_state": {"method": "r²SCAN", "program": "dft", "energy_above_hull_meV_per_atom": 9, "magnetic_order": "none"}, "notes_on_the_results": {"notes": ["Every transition is moved up by 0.55 eV, which makes the least direct gap 3.11 eV, as in HSE06. The band gap in HSE06 is 3.06 eV, and without phonons nothing is absorbed between the two.", "The transition across r²SCAN's least direct gap, at Γ, is allowed: its Kane energy 2|p|²/m is 2.78 eV, as a mean over polarisations (0.00 across c and 8.3 along c).", "Some polarisation reaches 1 per μm at 3.13 eV, and at 3.31 eV all of them do, a spread of 0.18 eV. By axis, it is first reached at 3.31 eV across c and 3.13 eV along c.", "Up to 10 eV, the mean ε₂, smoothed by 0.1 eV, has peaks of 5.3 at 5.9 eV, 6.7 at 7.1 eV and 7.1 at 8.3 eV.", "Sunlight (AM1.5G) offers 1.5 mA/cm² above the band gap of 3.06 eV, of which a film 500 nm thick on a mirror, with no reflection at its front, absorbs 1.1. With only the radiative loss of a perfect absorber with that gap, a film's efficiency would be 2.7%."]}, "run_times": {"this_property": ["HSE06 single point with band energies (8 atoms, 75 k-points, bands at 3 k-points): 33 s on 16 vCPUs (Intel Xeon).", "r²SCAN single point with independent-particle optics (8 atoms, 5×5×5 k-mesh, 74 bands, k·p interpolation between the k-points): 50 s on 4 vCPUs (Intel Xeon).", "r²SCAN single point with independent-particle optics (8 atoms, 5×5×5 k-mesh, 1 k-point for the optics, 17 empty bands): 16 s on 4 vCPUs (Intel Xeon).", "Together these used 13 vCPU-minutes."]}}